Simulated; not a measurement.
{"formula": "Sr3Cr2O8", "space_group": "R-3m", "property": "relaxed structure and ground state", "method": {"name": "r²SCAN+D3", "program": "dft", "in_general": "The crystal is relaxed with density functional theory in a plane-wave PAW code, using r²SCAN+D3, with spin. That is r²SCAN, a meta-GGA functional, with the D3(BJ) correction for dispersion forces. DFT starts from a learned potential's guess (PET-MAD or PET-OMat) where that lies near the starting structure, and from the starting structure too where the guess goes far. A few collinear magnetic orders are tried wherever a moment survives, and the relaxation keeps the starting symmetry unless such an order lowers it. All this is at 0 K, for perfectly ordered crystals, without zero-point energy, spin–orbit coupling or a Hubbard U. D3 adds an attraction between pairs of atoms, whose strength goes by their elements and their numbers of neighbours. It is used with Becke–Johnson damping and without its three-body term. D4 has one, but its pair terms differ too, since they depend on charges and have other fitted numbers. In the binding between layers, chains or molecules, that difference outweighed the triples in about half of 38 crystals that we compared. For some elements the pairs' strength can change abruptly with the number of neighbours, which put steps of up to 75 meV per atom in the energies of their measured crystals as we scaled the cells. Such steps turned up with Cr, Mn, Fe, Co, Ni, Ge, Mo, Tc, Ru, Pd, In, Sn, W, Re, Tl and Pb, though seldom with some of them.", "caveats": ["The ground state's runs didn't search the filling of the open d or f shell, so a state of lower energy, perhaps with a gap, may have been missed."]}, "notes": ["The dispersion term of r²SCAN+D3 can change abruptly with an atom's number of neighbours. As we scaled measured crystals' cells, this put steps of up to 53 meV per atom in the energies of some with Cr. We didn't check this crystal or its elements' references for such a step. One could make its cell and energy wrong."], "caution": "Some of these results are doubtful; see the notes after them.", "values": {"volume_Å3_per_atom": 13.68, "density_g_per_cm3": 4.62, "formation_energy_eV_per_atom": -2.744, "band_gap_eV": 0.0, "magnetic_order": "ferromagnetic", "net_spin_moment_μB_per_formula_unit": 2.0, "largest_atomic_spin_moment_μB": 0.75}, "structure": {"cell": {"a": 5.53, "c": 20.137}, "sites": [["Sr", "3a", 0, 0, 0], ["Sr", "6c", 0, 0, 0.2032], ["Cr", "6c", 0, 0, 0.406], ["O", "6c", 0, 0, 0.3228], ["O", "18h", 0.1671, 0.8329, 0.1017]], "relaxed_in": "r²SCAN+D3", "starting_structure": "a measured one from the Crystallography Open Database", "before_relaxation": {"space_group": "R-3m", "cell": {"a": 5.562, "c": 20.221}, "sites": [["Sr", "3a", 0, 0, 0], ["Sr", "6c", 0, 0, 0.203], ["Cr", "6c", 0, 0, 0.405], ["O", "6c", 0, 0, 0.323], ["O", "18h", 0.164, 0.836, 0.103]]}}, "measured": ["Measured at an unlisted temperature: a = 5.562 Å and c = 20.221 Å (Cuno and Müller-Buschbaum, Zeitschrift für anorganische und allgemeine Chemie, 1989; COD 2002131). The relaxed volume is 1.6% smaller. In the measured cell, the relaxed fractional coordinates put every atom within 0.04 Å of its measured place."], "notes_on_the_results": {"notes": ["Relaxed Sr₃Cr₂O₈: space group R-3m, 13 atoms in the primitive cell, 13.68 Å³ per atom, 4.62 g/cm³", "Neighbours: Sr1 has 12 O (6 at 2.60 and 6 at 3.20 Å) [distorted SrO₁₂ icosahedron]. Sr2 has 10 O (1 at 2.41, 3 at 2.60 and 6 at 2.82 Å). Cr has 4 O (1 at 1.68 and 3 at 1.70 Å) [CrO₄ tetrahedron]. O1 has 1 Cr at 1.68 Å and 4 Sr (1 at 2.41 and 3 at 3.20 Å). O2 has 1 Cr at 1.70 Å and 4 Sr (2 at 2.60 and 2 at 2.82 Å). The shortest Sr–Cr distance is 3.40 Å, Sr–Sr 3.52 Å and Cr–Cr 3.79 Å.", "Formation energy: −2.744 eV per atom, from fcc Sr (space group Fm-3m, ferromagnetic in r²SCAN+D3, unlike the real metal; the moments lower it by about 8 meV per atom), antiferromagnetic bcc Cr (space group Im-3m) and O₂ molecules.", "Magnetism: undecided, since the lowest states are too close to rank with confidence. One has opposed spins and no net moment, and the results here are for another, which is ferromagnetic, with a net moment of 2.00 μB per formula unit (μ₀M = 0.131 T). The moments within atomic spheres, whose radii are about 0.4 of each atom's shortest bond and so grow with it, are Cr 0.75 μB.", "This is the lowest state found from 24 collinear starts. On one structure close to the final one, rougher runs with fewer k-points give the states these energies in meV per Cr, by the share of Cr–Cr pairs that are opposed: parallel, 0; all at 3.79 Å, none at 4.33 Å and none at 4.34 Å, +0.2; all at 3.79 Å, all at 4.33 Å and all at 4.34 Å, +0.7; all at 3.79 Å, none at 4.33 Å and all at 4.34 Å, +3.9. With each relaxed and with the full k-points, the best other state lies 0.3 meV per Cr higher. The list leaves out further states, from +5.0 up.", "The starting symmetry leaves electrons in a partly filled degenerate level, so strains that split it were tried too, and led to this state.", "Parallel spins gain 19.8 meV per Cr on leaving the crystal's symmetry, under which the electrons share a degenerate level's orbitals equally. That comes from filling some of those orbitals rather than others, together with the distortion, and mostly from the filling if the atoms hardly move.", "That distortion strains the crystal by up to 0.4% and shifts atoms by up to 0.05 Å, which is averaged out in the structure above.", "Band gap (r²SCAN+D3): none, as the valence and conduction bands overlap, by at least 0.04 eV. The density of states at the Fermi level, averaged over about 0.1 eV, is 0.21 per eV per atom. Its spin polarisation is 100%, in favour of the majority spin. It is a half-metal: the minority spin has a gap of 3.49 eV, with the Fermi level 2.71 eV above the gap's lower edge."]}, "run_times": {"this_calculation": ["r²SCAN+D3 single point, 18 runs: from 6 s (13 atoms, 128 k-points, light settings) to 2.6 min (13 atoms, 108 k-points, spin-polarised, light settings) on 4 vCPUs, summing to 9.3 min.", "r²SCAN+D3 single point, 15 runs (spin-polarised): from 5 s (26 atoms, 64 k-points, light settings) to 4.8 min (26 atoms, 392 k-points) on 16 vCPUs, summing to 9.8 min.", "r²SCAN+D3 single point (26 atoms, 392 k-points, spin-polarised): 4.7 min on 32 vCPUs (AMD EPYC).", "r²SCAN+D3 relaxation, 7 runs (spin-polarised): from 60 s (13 atoms, 245 k-points, 6 steps) to 18 min (26 atoms, 392 k-points, 9 steps) on 16 vCPUs, summing to 42 min.", "r²SCAN+D3 single point, with its SCF unconverged (26 atoms, 392 k-points, spin-polarised): 14 min on 16 vCPUs (Intel Xeon).", "r²SCAN+D3 single point with band energies, 4 runs (13 atoms, 567 k-points, spin-polarised): from 3.6 min (bands at 21 k-points) to 5.6 min (bands at 320 k-points) on 16 vCPUs (AMD EPYC), summing to 20 min.", "s-dftd3, D3 dispersion energies at several volumes (13 atoms): 1 s on 4 vCPUs (AMD EPYC).", "Together these used 26 vCPU-hours."]}}